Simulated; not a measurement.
{"formula": "LaNiRhSnAs", "space_group": "P4/nmm", "property": "Bader charges", "method": {"name": "r²SCAN, with Bader's analysis of the density", "program": "our DFT code", "known_error": "In our tests on over 100 crystals, our DFT code's and VASP's mean charges of an element differed by 0.01 e in the median, and by about 0.3 e at most, in perchlorates, where our DFT code's match a calculation with all the electrons."}, "notes": ["A Bader charge is not an oxidation state: in a salt it's usually smaller, and in an alloy it also counts how the atoms share the space.", "Our own script averages the atoms' charges, and gives any maximum of the density on a bond between two like atoms of a non-metal or metalloid to those atoms.", "Electrons between the atoms, as in an electride, count as an atom's unless the density has a maximum there.", "The values leave out spin–orbit coupling."], "values": {"mean_charges_e": {"La": 1.58, "Ni": -0.11, "Rh": -1.04, "Sn": 0.29, "As": -0.71}, "mean_basin_volumes_Å3": {"La": 21.3, "Ni": 13.7, "Rh": 21.6, "Sn": 20.1, "As": 20.0}}, "structure": {"origin_choice": 2, "cell": {"a": 4.321, "c": 10.359}, "sites": [["La", "2c", 0.25, 0.25, 0.222], ["Ni", "2a", 0.75, 0.25, 0], ["Rh", "2c", 0.25, 0.25, 0.6507], ["Sn", "2b", 0.75, 0.25, 0.5], ["As", "2c", 0.25, 0.25, 0.8869]], "relaxed_in": "r²SCAN", "starting_structure": "a calculated one from the Open Quantum Materials Database"}, "ground_state": {"method": "r²SCAN", "program": "our DFT code", "energy_above_hull_meV_per_atom": 63, "magnetic_order": "none"}, "run_times": {"this_property": ["Our DFT code, r²SCAN single point with Bader charges (10 atoms, 432 k-points): 40 s on 4 vCPUs (AMD EPYC)."]}}